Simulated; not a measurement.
{"formula": "ZrVCo4", "space_group": "F-43m", "property": "magnetocrystalline anisotropy and orbital moments", "method": {"name": "r²SCAN with spin–orbit coupling, by second variation with a local stand-in for r²SCAN's exchange–correlation kernel in the spins' response", "program": "dft", "known_error": "We haven't tested its orbital moments against measurements."}, "notes": ["Orbital moments are means over a site's atoms, within atomic spheres, in second variation, and positive where parallel to the atom's spin.", "The finest k-mesh has 512 points, with 55 empty bands and a smearing of 0.1 eV.", "The remaining notes are on the crystal's structure and ground state.", "r²SCAN puts the magnetic metals Cr, Fe and Co too low in energy beside many of their compounds, so one that has been made can seem unstable, most of all where that element is among its competing phases.", "r²SCAN can give a metal moments that are too large, or that the real one lacks, and can choose the wrong order."], "structure": {"cell": {"a": 6.788}, "sites": [["Zr", "4a", 0, 0, 0], ["V", "4c", 0.25, 0.25, 0.25], ["Co", "16e", 0.6244, 0.6244, 0.6244]], "relaxed_in": "r²SCAN", "starting_structure": "a calculated one from the Alexandria database"}, "values": {"anisotropy_constant_MJ_per_m3": null, "spin_magnetisation_T": 1.07, "orbital_moments_μB": {"spins along a": {"Zr": -0.01, "V": -0.014, "Co": 0.073}}}, "ground_state": {"method": "r²SCAN", "program": "dft", "energy_above_hull_meV_per_atom": 89, "magnetic_order": "ferromagnetic"}, "notes_on_the_results": {"notes": ["Spin–orbit coupling is added to the collinear state by second variation. In r²SCAN the spin moments within atomic spheres are Zr −0.17, V 1.67, Co 1.54 μB.", "The crystal and its order are cubic, so to second order in the coupling no direction is favoured. The fourth-order constant that is left isn't calculated. In a metal it is usually some hundredths of a MJ/m³, but can be much more where an atom has a large orbital moment."]}, "run_times": {"this_property": ["r²SCAN single point with force-theorem magnetic anisotropy (6 atoms, 8×8×8 k-mesh, spin-polarised): 64 s on 4 vCPUs (Intel Xeon)."]}}